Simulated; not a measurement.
{"material": "amorphous SiO₂/largely crystalline HfO₂ with an oxide layer of 75% Ti and 25% V", "family": "dipole layers between amorphous silica and largely crystalline hafnia", "design": {"dopant": "V", "codopant": "Ti", "share": 75}, "added_cations_1e14_per_cm2": {"Ti": 5.44, "V": 1.81}, "method": "Learned potentials made this structure. NEP89 quenched the two films, and PET-MAD relaxed them, and then, with every mass set to 25 u, melted the middle of the stack at 5000 K, held it at 3200 K for 4.5 ps, cooled it to 1400 K in 9 ps and then to 100 K, and relaxed it. r²SCAN at 500 eV (PAW, Γ point, dipole correction) then relaxed it for up to 12 steps, towards 0.12 eV/Å. Atoms tagged 0 stayed where the potentials put them, and those tagged 2 moved as one body. The undoped stacks' and crystalline oxides' values were calculated beforehand in the DFT code, with the same PAW files. A threshold shift is the vacuum step of a blank, which is the same stack with a layer of HfO₂, less this stack's.", "check_against_measurements": "This method missed its check: for six elements, differences between mean shifts were 0.32 V off, where 0.25 was allowed and predicting no change gives 0.44. That supports a large change's direction, and not its size. The other quantities are unchecked. Measured with Ti alone, in other stacks: about +0.25 V for 1 nm of its oxide (Maeng et al., Applied Physics Letters 96, 082905, 2010). No measured shift was compared for V.", "limits": "There is no silicon channel, gate metal or fixed charge, and the layer was put at the interface by hand. The potentials have no explicit long-range electrostatics. PET-MAD's energies favour large dipoles more than r²SCAN's do, so it probably exaggerates differences between layers. The slab's free faces can set its gap. The melt's height is fixed by an assumed volume for each oxide, which the added thickness mostly repeats.", "note": "This is one small glass. Its step scatters from glass to glass by 0.6 to 1.2 V, depending on the layer, so only the mean of many is a prediction. A state's shares are as the DFT code divides it among the atoms, and another division would give other shares.", "zero_of_the_shifts": "The blank only adds HfO₂ to HfO₂, which should shift nothing, yet its vacuum step lies 0.26 ± 0.05 V from that of the stack with no layer, for an unknown cause. So the zero of these shifts is unsure by about that much, and those from the blank were mostly more negative than the measured ones. This layer's mean shift is negative from the blank and positive from the stack with no layer, so the calculation doesn't show which way it moves a threshold.", "threshold_shift_of_all_cells_V": {"mean": -0.18, "standard_error": 0.066, "cells": 126, "mean_from_the_stack_with_no_layer": 0.095}, "r2SCAN": {"vacuum_step_hafnia_less_silica_eV": -0.295, "slab_gap_eV": 2.36, "highest_filled_state_shares": {"O": 0.95, "Si": 0.0, "Hf": 0.05, "V": 0.0, "Ti": 0.0}, "lowest_empty_state_shares": {"O": 0.19, "Si": 0.02, "Hf": 0.0, "V": 0.0, "Ti": 0.8}, "threshold_shift_V": -0.681, "largest_force_left_eV_per_angstrom": 0.544, "dopants": {"Ti": {"effective_coordination_number": 4.16, "oxygen_bond_angstrom": 1.856, "share_of_its_oxygens_on_Si": 0.47, "share_of_its_oxygens_on_Hf": 0.26}, "V": {"effective_coordination_number": 3.41, "oxygen_bond_angstrom": 1.708, "share_of_its_oxygens_on_Si": 0.29, "share_of_its_oxygens_on_Hf": 0.29}}, "Si_O_Si_bridges": 43, "oxygens_on_one_Si": 11, "O_O_bonds": 0}, "structure_from_the_learned_potentials": {"cell_angstrom": [10.5, 10.5, 29.0], "elements": "O O O O O O Si O Si Si Si O O O O O Si Si Si O O O O O O Si Si Si O O O Si O O O O Si O O O O Si O O O O Si Si O O Si Si O O Si O O O O O Si Si Si Si O O O Si O O O Si O O Hf O O Hf O Hf O O O Hf O Hf O O O O Hf O Hf Hf Hf Hf O O O O O O Hf O O O Hf O Hf O O O O Hf O O Hf Hf O O O Hf O O Hf O Hf O O O Hf Hf O O O Hf Hf O O O O Hf O O O O O O O V V O O Ti Ti Ti O O Ti O O O Ti O O Ti O O O", "tags": "1011100110110100010100100110001000010111100100001000111100111110010101012111221222212211122121112112112221111211222212122112211221112212211122211111111111111111111111111", "positions_angstrom": [[7.796, 2.455, 9.965], [5.072, 6.774, 6.448], [5.848, 5.774, 9.746], [7.993, 4.414, 11.657], [0.344, 9.247, 12.855], [7.881, 7.636, 6.111], [1.552, 8.604, 6.454], [6.143, 8.379, 10.63], [4.258, 5.517, 9.714], [4.148, 9.952, 6.286], [8.152, 1.523, 14.118], [3.66, 6.804, 10.518], [2.979, 3.093, 6.356], [3.331, 2.446, 12.265], [3.766, 5.393, 8.178], [9.77, 1.144, 8.543], [4.413, 2.364, 6.587], [7.167, 9.699, 11.003], [8.202, 1.289, 8.947], [3.874, 4.252, 10.604], [1.189, 4.68, 7.937], [5.832, 3.13, 6.279], [1.478, 0.753, 11.701], [2.469, 7.542, 7.318], [9.342, 5.638, 5.39], [2.119, 7.03, 10.995], [3.058, 0.975, 11.787], [9.357, 4.074, 5.837], [6.7, 7.83, 8.303], [0.802, 9.751, 7.317], [1.154, 6.654, 9.765], [0.252, 5.694, 8.798], [4.373, 0.968, 5.739], [9.897, 6.681, 7.798], [2.63, 5.498, 5.855], [8.146, 6.752, 10.266], [3.447, 0.871, 8.74], [8.176, 1.839, 12.482], [0.413, 9.823, 9.926], [5.857, 3.021, 11.702], [9.745, 6.268, 12.142], [7.42, 2.819, 6.559], [1.883, 1.278, 8.557], [6.216, 10.021, 18.254], [0.444, 3.66, 5.749], [4.423, 2.023, 8.176], [1.805, 4.212, 6.481], [0.62, 0.262, 8.557], [8.126, 9.114, 12.156], [3.784, 10.035, 7.879], [9.432, 7.019, 6.258], [6.34, 7.835, 6.725], [5.964, 0.016, 11.714], [9.833, 4.855, 9.825], [6.706, 7.125, 9.722], [1.784, 6.213, 12.349], [8.34, 2.939, 5.151], [7.462, 1.465, 7.492], [4.265, 4.541, 13.334], [3.714, 0.594, 10.318], [4.399, 3.609, 12.01], [8.924, 5.528, 10.992], [0.407, 5.897, 13.207], [3.541, 6.37, 6.903], [8.438, 3.956, 7.235], [7.768, 10.374, 9.681], [2.795, 9.296, 5.581], [7.453, 2.899, 11.499], [5.598, 9.187, 6.161], [7.32, 0.065, 14.454], [0.24, 7.899, 5.714], [0.981, 9.724, 11.46], [7.859, 3.212, 21.831], [3.14, 2.166, 17.735], [2.302, 6.752, 19.696], [8.923, 6.995, 17.868], [7.859, 10.213, 21.832], [4.02, 1.458, 22.328], [1.284, 5.015, 20.026], [1.355, 6.708, 23.423], [7.903, 1.46, 23.788], [10.387, 6.71, 22.029], [10.386, 3.209, 22.031], [7.462, 3.178, 19.721], [2.65, 4.958, 23.799], [1.356, 3.208, 23.424], [3.755, 8.424, 20.251], [8.771, 2.836, 14.938], [6.485, 1.368, 19.955], [7.902, 4.96, 23.786], [6.61, 3.207, 23.418], [3.746, 1.488, 20.178], [9.273, 4.959, 22.316], [2.338, 3.173, 19.719], [5.106, 5.12, 18.416], [7.648, 10.178, 19.717], [0.209, 1.458, 23.844], [0.866, 3.35, 18.352], [8.984, 1.469, 20.203], [5.463, 1.457, 23.849], [3.739, 10.034, 18.262], [0.394, 2.068, 16.354], [1.356, 10.207, 23.424], [0.208, 4.959, 23.845], [2.609, 6.711, 21.842], [4.861, 4.275, 16.169], [10.279, 5.024, 18.516], [9.046, 5.152, 20.112], [5.02, 1.214, 18.508], [10.385, 10.208, 22.033], [1.172, 1.5, 20.029], [3.806, 4.771, 19.968], [5.134, 10.208, 22.036], [6.609, 6.707, 23.417], [2.65, 1.461, 23.8], [5.462, 8.457, 23.849], [5.019, 8.407, 18.678], [9.273, 1.458, 22.316], [1.254, 8.55, 19.903], [2.608, 3.212, 21.841], [7.86, 6.712, 21.831], [7.692, 6.788, 19.614], [8.995, 10.323, 18.229], [2.65, 8.46, 23.798], [4.022, 8.458, 22.326], [9.058, 8.455, 20.096], [10.33, 8.662, 18.4], [5.462, 4.958, 23.849], [7.902, 8.459, 23.786], [10.293, 8.722, 16.192], [2.337, 10.278, 19.705], [10.218, 1.556, 18.525], [0.208, 8.457, 23.846], [5.134, 3.208, 22.036], [6.232, 6.794, 18.082], [6.61, 10.207, 23.418], [9.273, 8.458, 22.316], [3.172, 6.149, 15.246], [3.726, 6.741, 18.253], [6.498, 8.386, 20.095], [5.134, 6.707, 22.034], [4.02, 4.958, 22.328], [2.608, 10.214, 21.842], [0.988, 10.384, 18.141], [1.825, 0.222, 15.207], [3.64, 10.361, 12.817], [5.759, 3.199, 18.452], [5.565, 8.386, 13.387], [9.919, 5.089, 16.356], [3.509, 4.642, 14.989], [5.382, 2.531, 15.502], [9.627, 0.63, 14.339], [0.231, 6.836, 14.5], [2.229, 1.834, 16.143], [7.325, 8.912, 13.83], [10.332, 3.619, 15.332], [6.52, 2.388, 14.284], [8.098, 7.633, 14.897], [9.514, 7.052, 15.885], [5.823, 1.401, 16.593], [0.264, 4.36, 13.67], [3.857, 2.052, 14.967], [0.33, 9.9, 14.652], [2.056, 3.711, 15.463], [8.831, 3.215, 18.286], [4.734, 9.185, 12.053], [6.547, 5.07, 19.868], [2.246, 8.638, 11.271], [0.87, 6.765, 18.205]]}, "structure_after_r2SCAN": {"cell_angstrom": [10.5, 10.5, 29.0], "elements": "O O O O O O Si O Si Si Si O O O O O Si Si Si O O O O O O Si Si Si O O O Si O O O O Si O O O O Si O O O O Si Si O O Si Si O O Si O O O O O Si Si Si Si O O O Si O O O Si O O Hf O O Hf O Hf O O O Hf O Hf O O O O Hf O Hf Hf Hf Hf O O O O O O Hf O O O Hf O Hf O O O O Hf O O Hf Hf O O O Hf O O Hf O Hf O O O Hf Hf O O O Hf Hf O O O O Hf O O O O O O O V V O O Ti Ti Ti O O Ti O O O Ti O O Ti O O O", "tags": "1011100110110100010100100110001000010111100100001000111100111110010101012111221222212211122121112112112221111211222212122112211221112212211122211111111111111111111111111", "positions_angstrom": [[7.809, 2.456, 9.964], [5.072, 6.774, 6.448], [5.905, 5.782, 9.731], [7.989, 4.483, 11.622], [0.515, 9.322, 12.84], [7.881, 7.636, 6.111], [1.552, 8.604, 6.454], [6.218, 8.383, 10.699], [4.317, 5.504, 9.687], [4.148, 9.952, 6.286], [8.419, 1.713, 14.117], [3.716, 6.821, 10.406], [2.979, 3.093, 6.356], [3.397, 2.494, 12.274], [3.766, 5.393, 8.178], [9.77, 1.144, 8.543], [4.413, 2.364, 6.587], [7.247, 9.722, 11.006], [8.202, 1.289, 8.947], [3.975, 4.191, 10.507], [1.189, 4.68, 7.937], [5.832, 3.13, 6.279], [1.563, 0.802, 11.623], [2.469, 7.542, 7.318], [9.342, 5.638, 5.39], [2.187, 7.108, 10.86], [3.138, 1.026, 11.765], [9.357, 4.074, 5.837], [6.7, 7.83, 8.303], [0.802, 9.751, 7.317], [1.171, 6.697, 9.686], [0.252, 5.694, 8.798], [4.373, 0.968, 5.739], [9.897, 6.681, 7.798], [2.63, 5.498, 5.855], [8.2, 6.799, 10.238], [3.447, 0.871, 8.74], [8.31, 1.968, 12.484], [0.396, 9.849, 9.919], [5.925, 2.987, 11.75], [9.811, 6.322, 12.088], [7.42, 2.819, 6.559], [1.883, 1.278, 8.557], [6.622, 10.276, 18.025], [0.444, 3.66, 5.749], [4.423, 2.023, 8.176], [1.805, 4.212, 6.481], [0.62, 0.262, 8.557], [8.264, 9.241, 12.145], [3.784, 10.035, 7.879], [9.432, 7.019, 6.258], [6.34, 7.835, 6.725], [6.055, 0.066, 11.71], [9.848, 4.855, 9.822], [6.742, 7.145, 9.734], [1.884, 6.294, 12.205], [8.34, 2.939, 5.151], [7.462, 1.465, 7.492], [4.386, 4.789, 13.088], [3.787, 0.661, 10.3], [4.478, 3.641, 11.964], [8.959, 5.57, 10.979], [0.543, 5.982, 13.083], [3.541, 6.37, 6.903], [8.438, 3.956, 7.235], [7.765, 10.364, 9.64], [2.795, 9.296, 5.581], [7.509, 2.948, 11.495], [5.598, 9.187, 6.161], [7.505, 0.332, 14.469], [0.24, 7.899, 5.714], [1.062, 9.77, 11.408], [8.264, 3.468, 21.569], [3.501, 2.436, 17.511], [2.696, 7.015, 19.444], [9.287, 7.236, 17.695], [8.263, 10.469, 21.57], [4.425, 1.714, 22.067], [1.684, 5.284, 19.807], [1.76, 6.963, 23.162], [8.307, 1.716, 23.527], [10.792, 6.965, 21.768], [10.791, 3.465, 21.77], [7.941, 3.422, 19.438], [3.054, 5.214, 23.538], [1.76, 3.463, 23.162], [4.144, 8.671, 19.991], [9.114, 2.986, 14.889], [6.876, 1.709, 19.621], [8.307, 5.216, 23.525], [7.014, 3.463, 23.156], [4.146, 1.731, 19.916], [9.677, 5.214, 22.054], [2.735, 3.429, 19.467], [5.46, 5.39, 18.066], [8.044, 10.447, 19.466], [0.614, 1.714, 23.582], [1.274, 3.626, 18.109], [9.374, 1.737, 19.936], [5.868, 1.713, 23.588], [4.123, 10.271, 18.026], [0.766, 2.236, 16.185], [1.76, 10.463, 23.162], [0.613, 5.215, 23.584], [3.014, 6.967, 21.58], [5.022, 4.771, 15.983], [10.688, 5.272, 18.319], [9.404, 5.36, 19.875], [5.381, 1.438, 18.246], [10.79, 10.463, 21.771], [1.574, 1.744, 19.768], [4.226, 4.961, 19.638], [5.538, 10.464, 21.775], [7.014, 6.962, 23.156], [3.055, 1.717, 23.539], [5.867, 8.712, 23.587], [5.418, 8.662, 18.426], [9.677, 1.714, 22.055], [1.639, 8.787, 19.698], [3.012, 3.468, 21.579], [8.265, 6.968, 21.569], [8.042, 7.012, 19.389], [9.392, 10.569, 17.989], [3.055, 8.716, 23.536], [4.427, 8.713, 22.065], [9.426, 8.71, 19.856], [10.722, 8.902, 18.213], [5.867, 5.213, 23.587], [8.306, 8.715, 23.524], [10.679, 8.922, 16.019], [2.734, 10.515, 19.469], [10.653, 1.782, 18.262], [0.613, 8.712, 23.584], [5.538, 3.464, 21.775], [6.621, 7.048, 17.827], [7.014, 10.462, 23.157], [9.678, 8.714, 22.054], [3.284, 6.424, 14.877], [4.111, 7.006, 17.992], [6.879, 8.629, 19.848], [5.539, 6.963, 21.773], [4.425, 5.213, 22.066], [3.012, 10.47, 21.58], [1.388, 10.586, 17.913], [2.183, 0.521, 14.951], [3.709, 10.387, 12.78], [6.2, 3.38, 17.689], [5.788, 8.577, 13.557], [10.225, 5.334, 16.209], [3.7, 4.909, 14.776], [5.707, 2.848, 15.658], [9.846, 0.753, 14.262], [0.418, 6.971, 14.327], [2.627, 2.123, 15.889], [7.556, 9.157, 13.879], [10.648, 3.82, 15.247], [6.863, 2.776, 14.473], [8.334, 7.89, 14.901], [9.826, 7.27, 15.766], [5.712, 1.278, 16.195], [0.472, 4.442, 13.525], [4.169, 2.717, 14.812], [0.659, 10.129, 14.553], [2.237, 4.024, 15.343], [9.268, 3.45, 18.002], [4.9, 9.228, 12.195], [6.926, 5.213, 19.489], [2.306, 8.706, 11.119], [1.257, 7.021, 17.961]]}, "run_times": ["melt and quench of 2 cells with the learned potential PET-MAD, 64 runs (169 atoms): 1,965 to 6,290 s each on 4 vCPUs (AMD EPYC, Intel Xeon).", "r²SCAN relaxation, 128 runs (169 atoms): 113 to 1,026 s each on 16 vCPUs (AMD EPYC, Intel Xeon).", "HSE06 single point, 4 runs (169 atoms): 698 to 1,092 s each on 16 vCPUs (AMD EPYC, Intel Xeon)."]}